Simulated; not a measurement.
{"formula": "CuAlCr4S8", "space_group": "F-43m", "property": "electronic permittivity and Born charges", "method": {"name": "HSE06 perturbation theory, with the ions held, on the structure from r²SCAN, in its magnetic order and averaged over that order's domains", "program": "dft", "known_error": "In our tests of HSE06 on 15 magnetic insulators, beside four in which it gave no value or didn't finish, the electronic permittivity was typically 6% from the measured one, and no crystal's mean error was much over 10%, except in two compounds of Eu, whose values were 20 and 51% too high."}, "notes": ["The indices and the reflectance, at normal incidence, hold well below the gap and above the vibrations, and the polarisability is by Clausius and Mossotti's relation.", "Tensors have x along a and y in the plane of a and b, and a Born tensor is that of the atom at its site's listed position, with a row for each direction of the field. An element's sites are numbered in the structure's order.", "The structure's stability wasn't tested in HSE06.", "The remaining notes are on the crystal's structure and ground state.", "r²SCAN can choose the wrong magnetic order, or give one to a crystal that really has none."], "caution": "Some of these results are doubtful; see the notes after them.", "structure": {"cell": {"a": 9.936}, "sites": [["Cu", "4a", 0, 0, 0], ["Al", "4c", 0.25, 0.25, 0.25], ["Cr", "16e", 0.6281, 0.6281, 0.6281], ["S", "16e", 0.3819, 0.3819, 0.3819], ["S", "16e", 0.8667, 0.8667, 0.8667]], "relaxed_in": "r²SCAN", "starting_structure": "a calculated one from the Materials Project"}, "values": {"electronic_permittivity": 7.85, "refractive_index": 2.8, "principal_refractive_indices": [2.802, 2.802, 2.802], "birefringence": 0.0, "reflectance_below_the_gap": 0.225, "electronic_polarisability_Å3_per_formula_unit": 40.7, "electronic_permittivity_tensor": [[7.85, 0, 0], [0, 7.85, 0], [0, 0, 7.85]], "born_charges_e": [{"site": "Cu", "mean": 0.64}, {"site": "Al", "mean": 3.07}, {"site": "Cr", "mean": 2.23, "tensor": [[2.23, 0.5, 0.5], [0.5, 2.23, 0.5], [0.5, 0.5, 2.23]]}, {"site": "S1", "mean": -1.91, "tensor": [[-1.91, -0.2, -0.2], [-0.2, -1.91, -0.2], [-0.2, -0.2, -1.91]]}, {"site": "S2", "mean": -1.25, "tensor": [[-1.25, 0.15, 0.15], [0.15, -1.25, 0.15], [0.15, 0.15, -1.25]]}]}, "ground_state": {"method": "r²SCAN", "program": "dft", "energy_above_hull_meV_per_atom": 0, "magnetic_order": "antiferromagnetic"}, "notes_on_the_results": {"notes": ["Where the gap without exact exchange is narrow or closed, as it is here, HSE06's electronic permittivity can be far off.", "The remaining notes are on the crystal's structure and ground state.", "Without a U, the gap in r²SCAN of a compound with moments on an open d shell can be several times too narrow."]}, "run_times": {"this_property": ["HSE06 single point (28 atoms, 3×3×3 k-mesh, spin-polarised): 75 s on 16 vCPUs (AMD EPYC).", "HSE06 DFPT permittivity and Born charges with their ground state (28 atoms, 3×3×3 k-mesh, further k-points of its own for the field's response, spin-polarised): 29 min on 32 vCPUs (Intel Xeon).", "Together these used 16 vCPU-hours."]}}